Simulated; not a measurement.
{"material": "amorphous Hf₀.₈Al₀.₂O₁.₆₃N₀.₁₈ on 4H-SiC", "family": "amorphous insulators on GaN and silicon carbide", "design": {"channel": "4H-SiC", "host": "Hf", "guest": "Al", "share": 0.2, "nitrogen": 0.1}, "what": "band alignment of amorphous Hf₀.₈Al₀.₂O₁.₆₃N₀.₁₈ on 4H-SiC(0001)", "method": "The line-up is the mean of 10 stacks in r²SCAN, and the insulator's edges are the median of 6 vibrating cells in dielectric-dependent PBE0. All were quenched with the learned potential PET-MAD. The channel's edges are HSE06's, with spin–orbit coupling. The code is our DFT code, but for the channel's lattice and spin–orbit shift and the permittivity, which are VASP's. The interfaces are abrupt, with no interlayer. A stack has a gap if r²SCAN gives it over 0.3 eV at its one k-point. The others are averaged in, and the barriers are unsound if they are the majority. The optical permittivity is from r²SCAN in VASP.", "check_against_measurements": {"summary": "Barriers for holes were compared with 18 photoemission values from three groups, mostly of simple oxides on GaN. A change of insulator within one group's values was 0.63 eV off, against 1.03 eV for predicting no change, but among the metal oxides alone it was hardly better than predicting no change. Barriers for electrons failed the same check (1.6 eV off, no better than no change), and oxynitrides, the interface's own dipole and the other properties are unchecked.", "properties": {"barrier for holes": {"bar": "missed, with an error in a change of 0.63 eV, where 0.5 was allowed and predicting no change gives 1.03", "least_change_taken_as_resolved": "0.65 eV"}}, "failed": {"barrier for electrons": "an error in a change of 1.63 eV, against a bar of 0.50 and 1.60 for predicting no change"}}, "known_limit": "Against 12 measured cases on GaN and SiC, ten of this method's conduction edges were within about 0.8 eV, as often high as low. MgO's was about 3 eV too low, and that of an oxide of Al and Ti 1.5 eV too high. So a change in the barrier for electrons between insulators was no better than predicting none.", "caveats": ["By our own rule, a cell is partly crystallised if its cations' strongest Bragg peak is over half a perfect crystal's. Glassy ones have 0.15 to 0.4 of it, and some lie between.", "The hybrid's gaps of these glasses can miss those of real films by about 2 eV either way. Silica's is 9.9 eV against a measured 8.9 (Afanas'ev and Stesmans, 2000), and MgO's barriers on GaN are 2.3 eV for holes and 0.1 for electrons, against a measured 1.2 and 2.8 (Supardan and colleagues, 2019)."], "against_photoemission": "This very pair wasn't compared. In the check's HfO₂ on 4H-SiC, the insulator's conduction edge over the channel's valence edge is 0.23 eV above one group's measured value, and the barrier for holes is 0.57 eV above one group's measured value. Nitrogen moves the valence edge, and this design may miss by another amount.", "percent_of_stacks_with_a_gap": 100.0, "channel_gap_ev": 3.137, "values": {"electron_barrier_ev": 0.699, "hole_barrier_ev": 1.553, "insulator_gap_ev": 5.39, "density_g_cm3": 8.053, "optical_permittivity": 4.076}, "standard_errors_of_sampling": {"electron_barrier_ev": 0.145, "hole_barrier_ev": 0.143, "insulator_gap_ev": 0.177, "density_g_cm3": 0.074, "optical_permittivity": 0.058}, "partly_crystallised_but_counted_with_the_rest": {"stacks": "0 of 10", "cells_of_the_glass": "0 of 6"}, "definitions": "The barrier for holes is the channel's valence edge less the insulator's, and that for electrons is the insulator's conduction edge less the channel's. By our own rule, the glass's valence edge passes over one filled level for every 20 anions, which in oxides usually puts it 0.2 to 0.7 eV under the highest, and with nitrogen can put it further. Its conduction edge passes over up to as many empty levels that are spread over fewer than ten atoms.", "run_times": ["r²SCAN and HSE06 on the channel's crystal in our DFT code (8 atoms): 8 s on 16 vCPUs (Intel Xeon).", "melt, quench and vibrations of the glass with PET-MAD, 6 runs (104 atoms): 1,847 to 2,560 s each on 4 vCPUs (AMD EPYC).", "r²SCAN relaxation of the glass in our DFT code, 6 runs (104 atoms): 311 to 890 s each on 16 vCPUs (Intel Xeon).", "levels of the glass in our DFT code, once with HSE06 and twice with dielectric-dependent PBE0, 6 runs (104 atoms): 558 to 690 s each on 16 vCPUs (Intel Xeon).", "melt and quench of the insulator on the channel with PET-MAD, 10 runs (278 atoms): 797 to 2,827 s each on 16 vCPUs (AMD EPYC, Intel Xeon).", "r²SCAN relaxation of the stack in our DFT code, 10 runs (374 atoms): 244 to 750 s each on 16 vCPUs (Intel Xeon)."]}